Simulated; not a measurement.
{"formula": "CaBiO3", "space_group": "R3", "property": "Seebeck coefficient against doping and temperature", "of": {"carriers": "electrons"}, "method": {"name": "Boltzmann equation at a constant relaxation time, on HSE06's bands with spin–orbit coupling, as our own script fitted them to its levels and r²SCAN's", "program": "The DFT code and BoltzTraP2 26.3.1", "known_error": "In our only tests with gaps over 1 eV in r²SCAN, on three oxides and TiCoSb, whose gaps reach 2.2 eV, it fell short of all 14 measured coefficients, typically by a third."}, "notes": ["BoltzTraP2 interpolated the bands from 464 k-points that symmetry leaves distinct, and misses further points near the edges by about 1 meV.", "Each mass is that of one parabolic band with as many electrons and the same conductivity or Seebeck coefficient.", "The values without an axis are for grains of all orientations side by side.", "While one sign of carrier conducts, the coefficient depends on how the relaxation time changes with energy, and not on its length. The second set of values has scattering in proportion to the density of states, which in doped crystals missed measurements by more, nearly always falling short, and sometimes had the wrong sign.", "The highest power factor is sought among the dopings of 10¹⁷ to 10²¹ per cm³ that give the coefficient the carriers' own sign, and leave the Fermi level within 0.5 eV of the gap.", "Doping only moves the Fermi level in the static crystal's bands, which is crude at 10²¹ per cm³. Phonon drag and polarons are left out, and whether the crystal can be so doped or so heated isn't calculated.", "The remaining notes are on the crystal's structure and ground state.", "The gap in r²SCAN is typically 20 to 30% too narrow, by our tests."], "caution": "Some of these results are doubtful; see the notes after them.", "structure": {"cell": {"a": 5.818, "c": 15.287}, "sites": [["Ca", "3a", 0, 0, 0], ["Ca", "3a", 0, 0, 0.494], ["Bi", "3a", 0, 0, 0.2181], ["Bi", "3a", 0, 0, 0.7081], ["O", "9b", 0.0443, 0.7081, 0.7734], ["O", "9b", 0.0612, 0.3761, 0.2813]], "relaxed_in": "r²SCAN", "starting_structure": "a calculated one from the Alexandria database"}, "values": {"net_doping_per_cm3": [1e+18, 1e+19, 1e+20, 1e+21], "seebeck_coefficient_microvolt_per_K": {"300 K": [-530, -333, -151, -42], "600 K": [-621, -423, -231, -83], "900 K": [-676, -478, -284, -116]}, "seebeck_coefficient_with_scattering_by_density_of_states_microvolt_per_K": {"300 K": [-481, -286, -110, -9], "600 K": [-566, -368, -178, -30], "900 K": [-615, -417, -223, -56]}, "seebeck_coefficient_by_axis_microvolt_per_K": {"a": {"300 K": [-531, -334, -151, -43], "600 K": [-622, -424, -233, -84], "900 K": [-678, -480, -285, -117]}, "c": {"300 K": [-528, -332, -149, -40], "600 K": [-618, -420, -228, -80], "900 K": [-673, -475, -280, -113]}}, "conductivity_over_relaxation_time_1e18_per_ohm_m_s": {"300 K": [0.045, 0.45, 4.4, 37], "600 K": [0.042, 0.42, 4.2, 35], "900 K": [0.039, 0.39, 3.8, 32]}, "conductivity_over_relaxation_time_by_axis_1e18_per_ohm_m_s": {"a": {"300 K": [0.044, 0.44, 4.4, 37], "600 K": [0.042, 0.42, 4.2, 36], "900 K": [0.039, 0.39, 3.8, 33]}, "c": {"300 K": [0.046, 0.46, 4.5, 36], "600 K": [0.042, 0.42, 4.2, 34], "900 K": [0.038, 0.38, 3.7, 31]}}, "undoped_seebeck_coefficient_microvolt_per_K": {"900 K": -387}, "undoped_seebeck_coefficient_with_scattering_by_density_of_states_microvolt_per_K": {"900 K": -803}, "undoped_seebeck_coefficient_by_axis_microvolt_per_K": {"a": {"900 K": -517}, "c": {"900 K": -174}}, "undoped_conductivity_over_relaxation_time_1e18_per_ohm_m_s": {"900 K": 0.00067}, "undoped_conductivity_over_relaxation_time_by_axis_1e18_per_ohm_m_s": {"a": {"900 K": 0.00062}, "c": {"900 K": 0.00077}}, "undoped_carriers_of_each_sign_per_cm3": {"900 K": 1.2e+16}, "fermi_level_above_the_conduction_band_bottom_eV": {"300 K": [-0.1, -0.03, 0.04, 0.24], "600 K": [-0.25, -0.13, 0.01, 0.23], "900 K": [-0.42, -0.24, -0.05, 0.2]}, "conductivity_mass_in_electron_masses": {"300 K": [0.63, 0.63, 0.64, 0.77], "600 K": [0.67, 0.67, 0.68, 0.81], "900 K": [0.73, 0.73, 0.74, 0.87]}, "seebeck_mass_in_electron_masses": {"300 K": [1.3, 1.3, 1.3, 1.4], "600 K": [1.3, 1.3, 1.4, 1.5], "900 K": [1.4, 1.4, 1.4, 1.4]}, "highest_power_factor_over_relaxation_time_1e10_W_per_m_K2_s": {"300 K": 10, "600 K": 27, "900 K": 46}, "doping_at_that_power_factor_per_cm3": {"300 K": 1e+20, "600 K": 4e+20, "900 K": 6e+20}, "seebeck_coefficient_at_that_power_factor_microvolt_per_K": {"300 K": -133, "600 K": -137, "900 K": -150}, "gap_of_these_bands_eV": 1.66}, "ground_state": {"method": "r²SCAN", "program": "dft", "energy_above_hull_meV_per_atom": 20, "magnetic_order": "none"}, "notes_on_the_results": {"notes": ["The bands are r²SCAN's, corrected by a fit to HSE06's own levels at 51 k-points. Near the edges the fit misses a point that is left out of it by about 1 meV, on average.", "The bands have a gap of 1.66 eV, against a gap of 1.12 eV in r²SCAN with spin–orbit coupling.", "Within 0.3 eV of their bottom, the conduction bands have minima at the zone-boundary point k = (0.5, 0, 0.5) (3 valleys) and at the zone-boundary point k = (0, 0, 1.5) (one valley, 0.28 eV higher). Here k is in the reciprocal axes of the conventional cell. Valleys with a barrier of under 15 meV between them count as one.", "The undoped values hang on the gap, and the coefficient above all on the assumption that electrons and holes have the same relaxation time. At 900 K they hold only for a perfect crystal, since a real one's defects can outnumber so few carriers. At 900 K the coefficient can be tens of μV/K off, since the sums count no state over 18 kT from the Fermi level. At 300 and 600 K the gap is too wide for the sums to give them.", "The remaining notes are on the crystal's structure and ground state.", "The crystal lies 20 meV per atom above another structure of this formula, one from OQMD in space group R3 too but with its atoms arranged differently."]}, "run_times": {"this_property": ["r²SCAN+SOC single point with band energies, 5 runs (10 atoms, 4×4×4 k-mesh): from 12 s (bands at 56 k-points) to 32 s (bands at 140 k-points) on 16 vCPUs (AMD EPYC), summing to 2.0 min.", "r²SCAN+SOC single point with band energies, 2 runs (10 atoms, 4×4×4 k-mesh): 17 s (bands at 3 k-points) and 20 s (bands at 6 k-points) on 4 vCPUs (AMD EPYC).", "Gaussian-process model of a hybrid's correction to the bands, 3 runs: 1 to 2 s each on 4 vCPUs (Intel Xeon), summing to 4 s.", "HSE06+SOC single point with band energies, 2 runs (10 atoms, 3×3×3 k-mesh, light settings): 2.0 min (bands at 20 k-points) and 2.5 min (bands at 25 k-points) on 16 vCPUs (AMD EPYC).", "BoltzTraP2, band interpolation and Boltzmann transport (10 atoms, 4 bands, 464 irreducible k-points): 6 s on 4 vCPUs (Intel Xeon).", "BoltzTraP2, band interpolation and search for valleys (10 atoms, 4 bands, 464 irreducible k-points): 4 s on 4 vCPUs (Intel Xeon).", "Together these used 1.8 vCPU-hours."]}}